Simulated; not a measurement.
{"formula": "LiCdInO3", "space_group": "P2_1/m", "property": "refractive index and optical absorption", "method": {"name": "r²SCAN by independent particles, moved to HSE06's gap, without excitons, local fields, phonons or spin–orbit coupling", "program": "dft", "known_error": "In our tests on 54 crystals with direct gaps over 1.2 eV, it missed the refractive index measured below the gap by 3% on average, while Abbe numbers were about a quarter too high, and absorption near the edge was often only half the measured."}, "notes": ["The onsets share the error of HSE06's gap. In our tests on 31 oxides and halides of Zn, Cd, Ga, In, Ge, Sn or Sb, HSE06's gap was nearly always narrower than the measured one, by 0.55 eV on average.", "The remaining notes are on the crystal's structure and ground state.", "The gap of an oxide of Zn, Cd, In or tetravalent Sn in r²SCAN is often half the real one."], "values": {"refractive_index_at_long_wavelengths": 2.01, "electronic_permittivity": 4.05, "refractive_index_at_589_nm": 2.08, "refractive_index_at_589_nm_by_polarisation": {"at 22° from c": 2.07, "along b": 2.08, "at 26° from a": 2.1}, "birefringence_at_long_wavelengths": 0.035, "birefringence_at_589_nm": 0.034, "abbe_number": null, "onset_of_direct_absorption_at_1_per_μm_eV": 2.92, "onset_above_band_gap_eV": 0.4, "onset_of_direct_absorption_at_10_per_μm_eV": 3.95, "direct_absorption_at_589_nm_per_μm": 0, "efficiency_of_an_ideal_solar_cell_0.5_μm_thick_by_direct_absorption_percent": 5.8}, "structure": {"cell": {"a": 5.904, "b": 3.181, "c": 7.692, "beta": 94.58}, "sites": [["Li", "2e", 0.2059, 0.25, 0.0201], ["Cd", "2e", 0.5859, 0.25, 0.2951], ["In", "2e", 0.9183, 0.25, 0.6755], ["O", "2e", 0.2175, 0.25, 0.5095], ["O", "2e", 0.6344, 0.25, 0.8256], ["O", "2e", 0.9207, 0.25, 0.168]], "relaxed_in": "r²SCAN", "starting_structure": "a calculated one from the Alexandria database"}, "ground_state": {"method": "r²SCAN", "program": "dft", "energy_above_hull_meV_per_atom": 52, "magnetic_order": "none"}, "notes_on_the_results": {"notes": ["Every transition is moved up by 0.89 eV, which makes the least direct gap 2.57 eV, as in HSE06. The band gap in HSE06 is 2.52 eV, and without phonons nothing is absorbed between the two.", "The transition across r²SCAN's least direct gap, at Γ, is weak: its Kane energy 2|p|²/m is 0.21 eV, as a mean over polarisations. That is summed over the 2 transitions within about 0.03 eV of the lowest. The first transition at that point whose mean Kane energy is 1 eV or more lies 0.65 eV higher.", "Direct absorption that is under 1 per μm, but can still matter in a thick piece, begins at the least direct gap of 2.57 eV.", "Some polarisation reaches 1 per μm at 2.80 eV, and at 3.17 eV all of them do, a spread of 0.37 eV. The first polarisation lies at 23° from a and the last at 38° from c, 80° apart.", "Up to 10 eV, the mean ε₂, smoothed by 0.1 eV, has a peak of 3.7 at 8.7 eV.", "The mean index rises by 0.0705 from 656 to 486 nm, for an Abbe number of 15.4, which doesn't count, since the crystal absorbs at or near those wavelengths.", "Sunlight (AM1.5G) offers 5.9 mA/cm² above the band gap of 2.52 eV, of which a film 500 nm thick on a mirror, with no reflection at its front, absorbs 2.9. With only the radiative loss of a perfect absorber with that gap, a film's efficiency would be 5.8%."]}, "run_times": {"this_property": ["HSE06 single point with band energies (12 atoms, 72 k-points, bands at 5 k-points): 16 s on 16 vCPUs (Intel Xeon).", "r²SCAN single point with independent-particle optics (12 atoms, 120 k-points, 60-point k-mesh for the optics, 88 bands, k·p interpolation between the k-points): 46 s on 4 vCPUs (Intel Xeon).", "r²SCAN single point with independent-particle optics (12 atoms, 120 k-points, 1 k-point for the optics, 17 empty bands): 27 s on 4 vCPUs (Intel Xeon).", "Together these used 9.1 vCPU-minutes."]}}